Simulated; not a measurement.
{"formula": "MgRh4Zn2Sn", "space_group": "P4/mmm", "property": "plasma frequency and Fermi velocity", "method": {"name": "r²SCAN", "program": "The DFT code and BoltzTraP2 26.3.1", "known_error": "In our tests on 28 metals, its plasma frequencies missed the measured ones by 13% in the median and were mostly too high, most of all in the magnets Fe and FeSn, at 1.7 and 2.6 times the measured."}, "notes": ["BoltzTraP2 interpolated the bands from 168 irreducible k-points. The sums over the Fermi surface are at 300 K, without spin–orbit coupling. The plasma frequency is Drude's, unscreened. All electrons are taken to have one mean free path λ, which isn't calculated. Correlations that make electrons heavier are left out."], "structure": {"cell": {"a": 4.339, "c": 6.118}, "sites": [["Mg", "1a", 0, 0, 0], ["Rh", "4i", 0, 0.5, 0.2499], ["Zn", "1b", 0, 0, 0.5], ["Zn", "1c", 0.5, 0.5, 0], ["Sn", "1d", 0.5, 0.5, 0.5]], "relaxed_in": "r²SCAN", "starting_structure": "a calculated one from the Open Quantum Materials Database"}, "values": {"plasma_frequency_eV": 5.59, "rms_fermi_velocity_1e5_m_per_s": 7.64, "resistivity_times_mean_free_path_1e-16_ohm_m2": 12.8, "lowest_plasma_frequency_eV": 5.29, "highest_plasma_frequency_eV": 5.73, "resistivity_times_mean_free_path_along_best_axis_1e-16_ohm_m2": 12.1, "resistivity_times_mean_free_path_along_worst_axis_1e-16_ohm_m2": 14.4}, "ground_state": {"method": "r²SCAN", "program": "dft", "energy_above_hull_meV_per_atom": 13, "magnetic_order": "none"}, "notes_on_the_results": {"notes": ["The plasma frequency is 5.73 eV in the ab plane and 5.29 along c, with a root mean square of 5.59. On their own k-mesh, these sums have 0.29 states per eV and atom at the Fermi level.", "The resistivity times λ is 12.1 × 10⁻¹⁶ Ω m² in the ab plane and 14.4 along c, with a harmonic mean of 12.8."]}, "run_times": {"this_property": ["r²SCAN single point with band energies, 2 runs (8 atoms, 392 k-points): 16 s (bands at 75 k-points) and 17 s (bands at 168 k-points) on 4 vCPUs (AMD EPYC).", "r²SCAN single point with band energies (8 atoms, 392 k-points, bands at 320 k-points): 12 s on 16 vCPUs (AMD EPYC).", "BoltzTraP2, band interpolation and Boltzmann transport, 2 runs (8 atoms, 7 bands): 13 s (168 irreducible k-points) and 15 s (75 irreducible k-points) on 4 vCPUs (AMD EPYC).", "Together these used 7.3 vCPU-minutes."]}}